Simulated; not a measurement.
{"formula": "C16H21BrO", "space_group": "P2_1", "property": "electric field gradients and quadrupole couplings", "method": {"name": "r²SCAN+rVV10", "program": "dft", "known_error": "In our tests on 74 crystals, 83 quadrupole couplings of various elements lay typically 10% from the measured ones, and within 25% four times in five, though small ones can be far off."}, "notes": ["The gradients are for atoms at rest. Vzz is the tensor's principal value of largest size. A coupling is the size of eQVzz/h, for the isotope's tabulated quadrupole moment Q (Stone, IAEA, INDC(NDS)-0833, 2021). A site's number counts its element's sites in the structure's order.", "Our tests had no ²H. Where water or a CH₃, NH₃ or NH₄ group turns, a measured coupling is an average, and can be far smaller.", "The remaining notes are on the crystal's structure and ground state.", "In a crystal of molecules, the gap in r²SCAN+rVV10 was typically 35 to 45% narrower than by G₀W₀ in our tests."], "caution": "Some of these results are doubtful; see the notes after them.", "values": {"sites": {"C1": {"Vzz_1e21_V_per_m2": 2.59, "asymmetry": 0.13}, "C2": {"Vzz_1e21_V_per_m2": 3.67, "asymmetry": 0.71}, "C3": {"Vzz_1e21_V_per_m2": 2.37, "asymmetry": 0.18}, "C4": {"Vzz_1e21_V_per_m2": 0.9, "asymmetry": 0.09}, "C5": {"Vzz_1e21_V_per_m2": 1.59, "asymmetry": 0.14}, "C6": {"Vzz_1e21_V_per_m2": 0.63, "asymmetry": 0.39}, "C7": {"Vzz_1e21_V_per_m2": 1.82, "asymmetry": 0.31}, "C8": {"Vzz_1e21_V_per_m2": 1.8, "asymmetry": 0.44}, "C9": {"Vzz_1e21_V_per_m2": -3.3, "asymmetry": 0.27}, "C10": {"Vzz_1e21_V_per_m2": 1.75, "asymmetry": 0.86}, "C11": {"Vzz_1e21_V_per_m2": 0.39, "asymmetry": 0.51}, "C12": {"Vzz_1e21_V_per_m2": 1.85, "asymmetry": 0.6}, "C13": {"Vzz_1e21_V_per_m2": 0.76, "asymmetry": 0.8}, "C14": {"Vzz_1e21_V_per_m2": 0.84, "asymmetry": 0.87}, "C15": {"Vzz_1e21_V_per_m2": 4.46, "asymmetry": 0.03}, "C16": {"Vzz_1e21_V_per_m2": 0.47, "asymmetry": 0.6}, "H1": {"Vzz_1e21_V_per_m2": 2.9, "asymmetry": 0.07, "isotope": "2H", "quadrupole_coupling_size_MHz": 0.2, "highest_NQR_line_MHz": 0.154}, "H2": {"Vzz_1e21_V_per_m2": 2.83, "asymmetry": 0.05, "isotope": "2H", "quadrupole_coupling_size_MHz": 0.196, "highest_NQR_line_MHz": 0.149}, "H3": {"Vzz_1e21_V_per_m2": 2.81, "asymmetry": 0.03, "isotope": "2H", "quadrupole_coupling_size_MHz": 0.194, "highest_NQR_line_MHz": 0.147}, "H4": {"Vzz_1e21_V_per_m2": 2.82, "asymmetry": 0.03, "isotope": "2H", "quadrupole_coupling_size_MHz": 0.195, "highest_NQR_line_MHz": 0.148}, "H5": {"Vzz_1e21_V_per_m2": 2.94, "asymmetry": 0.08, "isotope": "2H", "quadrupole_coupling_size_MHz": 0.203, "highest_NQR_line_MHz": 0.156}, "H6": {"Vzz_1e21_V_per_m2": 2.93, "asymmetry": 0.11, "isotope": "2H", "quadrupole_coupling_size_MHz": 0.203, "highest_NQR_line_MHz": 0.157}, "H7": {"Vzz_1e21_V_per_m2": 2.77, "asymmetry": 0.04, "isotope": "2H", "quadrupole_coupling_size_MHz": 0.191, "highest_NQR_line_MHz": 0.145}, "H8": {"Vzz_1e21_V_per_m2": 2.79, "asymmetry": 0.04, "isotope": "2H", "quadrupole_coupling_size_MHz": 0.193, "highest_NQR_line_MHz": 0.146}, "H9": {"Vzz_1e21_V_per_m2": 2.92, "asymmetry": 0.07, "isotope": "2H", "quadrupole_coupling_size_MHz": 0.202, "highest_NQR_line_MHz": 0.155}, "H10": {"Vzz_1e21_V_per_m2": 2.8, "asymmetry": 0.02, "isotope": "2H", "quadrupole_coupling_size_MHz": 0.194, "highest_NQR_line_MHz": 0.146}, "H11": {"Vzz_1e21_V_per_m2": 2.81, "asymmetry": 0.03, "isotope": "2H", "quadrupole_coupling_size_MHz": 0.194, "highest_NQR_line_MHz": 0.147}, "H12": {"Vzz_1e21_V_per_m2": 2.77, "asymmetry": 0.02, "isotope": "2H", "quadrupole_coupling_size_MHz": 0.192, "highest_NQR_line_MHz": 0.145}, "H13": {"Vzz_1e21_V_per_m2": 2.92, "asymmetry": 0.08, "isotope": "2H", "quadrupole_coupling_size_MHz": 0.202, "highest_NQR_line_MHz": 0.156}, "H14": {"Vzz_1e21_V_per_m2": 2.66, "asymmetry": 0.08, "isotope": "2H", "quadrupole_coupling_size_MHz": 0.183, "highest_NQR_line_MHz": 0.141}, "H15": {"Vzz_1e21_V_per_m2": 2.65, "asymmetry": 0.07, "isotope": "2H", "quadrupole_coupling_size_MHz": 0.183, "highest_NQR_line_MHz": 0.141}, "H16": {"Vzz_1e21_V_per_m2": 2.83, "asymmetry": 0.02, "isotope": "2H", "quadrupole_coupling_size_MHz": 0.195, "highest_NQR_line_MHz": 0.147}, "H17": {"Vzz_1e21_V_per_m2": 2.8, "asymmetry": 0.03, "isotope": "2H", "quadrupole_coupling_size_MHz": 0.194, "highest_NQR_line_MHz": 0.147}, "H18": {"Vzz_1e21_V_per_m2": 2.75, "asymmetry": 0.01, "isotope": "2H", "quadrupole_coupling_size_MHz": 0.19, "highest_NQR_line_MHz": 0.143}, "H19": {"Vzz_1e21_V_per_m2": 2.82, "asymmetry": 0.01, "isotope": "2H", "quadrupole_coupling_size_MHz": 0.195, "highest_NQR_line_MHz": 0.147}, "H20": {"Vzz_1e21_V_per_m2": 2.73, "asymmetry": 0.01, "isotope": "2H", "quadrupole_coupling_size_MHz": 0.189, "highest_NQR_line_MHz": 0.142}, "H21": {"Vzz_1e21_V_per_m2": 2.8, "asymmetry": 0.09, "isotope": "2H", "quadrupole_coupling_size_MHz": 0.193, "highest_NQR_line_MHz": 0.149}, "O": {"Vzz_1e21_V_per_m2": 17.7, "asymmetry": 0.65, "isotope": "17O", "quadrupole_coupling_size_MHz": 11.0, "highest_NQR_line_MHz": 3.07}, "Br": {"Vzz_1e21_V_per_m2": 71.5, "asymmetry": 0.11, "Vzz_axis": "towards a neighbouring C", "isotope": "79Br", "quadrupole_coupling_size_MHz": 534, "highest_NQR_line_MHz": 268}}}, "structure": {"cell": {"a": 9.983, "b": 7.003, "c": 10.04, "beta": 93.98}, "sites": [["C", "2a", 0.0127, -0.0079, 0.0014], ["C", "2a", 0.0478, 0.9896, 0.1376], ["C", "2a", 0.0471, 0.4894, 0.7673], ["C", "2a", 0.1135, 0.9931, 0.8982], ["C", "2a", 0.1244, 0.4959, 0.0364], ["C", "2a", 0.1742, 0.6379, 0.4803], ["C", "2a", 0.1839, 0.4962, 0.8046], ["C", "2a", 0.1905, 0.2706, 0.5182], ["C", "2a", 0.2209, 0.5, 0.9429], ["C", "2a", 0.2346, 0.4702, 0.5571], ["C", "2a", 0.29, 0.4975, 0.7027], ["C", "2a", 0.3291, 0.3371, 0.4911], ["C", "2a", 0.3691, 0.686, 0.7124], ["C", "2a", 0.389, 0.3273, 0.7265], ["C", "2a", 0.3957, 0.4933, 0.1171], ["C", "2a", 0.4429, 0.2829, 0.5908], ["H", "2a", 0.0138, 0.4816, 0.6626], ["H", "2a", 0.0639, 0.984, 0.7981], ["H", "2a", 0.0939, 0.7064, 0.5315], ["H", "2a", 0.1314, 0.5926, 0.3821], ["H", "2a", 0.1198, 0.2578, 0.4318], ["H", "2a", 0.1547, 0.4973, 0.142], ["H", "2a", 0.1726, 0.1245, 0.9052], ["H", "2a", 0.1831, 0.8735, 0.9123], ["H", "2a", 0.1782, 0.1641, 0.595], ["H", "2a", 0.2492, 0.7471, 0.4637], ["H", "2a", 0.3037, 0.809, 0.6913], ["H", "2a", 0.3349, 0.204, 0.7625], ["H", "2a", 0.3494, 0.3608, 0.3877], ["H", "2a", 0.3628, 0.3577, 0.1578], ["H", "2a", 0.357, 0.6123, 0.1736], ["H", "2a", 0.4176, 0.7021, 0.812], ["H", "2a", 0.4461, 0.6864, 0.6402], ["H", "2a", 0.4743, 0.1335, 0.5836], ["H", "2a", 0.4679, 0.3611, 0.8031], ["H", "2a", 0.4689, 0.8709, 0.4254], ["H", "2a", 0.5047, 0.4992, 0.1224], ["O", "2a", 0.3544, 0.5073, 0.9791], ["Br", "2a", 0.2338, 0.988, 0.1982]], "relaxed_in": "r²SCAN+rVV10", "starting_structure": "a measured one from the Crystallography Open Database"}, "ground_state": {"method": "r²SCAN+rVV10", "program": "dft", "energy_above_hull_meV_per_atom": 150, "magnetic_order": "none"}, "notes_on_the_results": {"notes": ["By Löwdin's projections, Br's p orbital along the axis of Vzz holds 1.23 electrons, and the two across it 1.94 each on average. These counts move charge from anions to cations, so they compare only between sites with like neighbours, and to about 0.03 electron. In our tests such counts followed large changes of a gradient, but not always those of about 10%.", "Where the asymmetry is near 1, Vzz's sign and axis say little."]}, "run_times": {"this_property": ["r²SCAN+rVV10 single point with electric field gradients (78 atoms, 54 k-points): 33 s on 16 vCPUs (AMD EPYC).", "r²SCAN+rVV10 single point (78 atoms, 54 k-points): 49 s on 16 vCPUs (AMD EPYC).", "Together these used 22 vCPU-minutes."]}}